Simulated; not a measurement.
{"formula": "AuRh(SO4)2", "space_group": "C2/m", "property": "band gap under pressure", "method": {"name": "r²SCAN, from cells of slightly less and more volume with the shape and atoms relaxed, at 0 K", "program": "dft", "known_error": "In our tests of r²SCAN on nine mostly stiff crystals without moments, the gap's dE/d ln V was on average 1.0 eV from the measured one and its dE/dP 7 meV per GPa, though a soft crystal's error per GPa can be many times that."}, "notes": ["The slopes leave out spin–orbit coupling, which can change them.", "The remaining notes are on the crystal's structure and ground state.", "In our tests on compounds of Rh, Ir, Pd, Pt or Au with oxygen or a halogen, the gap in r²SCAN was typically 30 to 50% narrower than HSE06's, which may itself be too wide.", "With spin–orbit coupling a gap in r²SCAN is usually too narrow, so it needn't be nearer the real one than the gap without."], "caution": "Some of these results are doubtful; see the notes after them.", "structure": {"cell": {"a": 8.079, "b": 5.206, "c": 8.03, "beta": 98.53}, "sites": [["Au", "2a", 0, 0, 0], ["Rh", "2c", 0, 0, 0.5], ["S", "4i", 0.3324, 0, 0.3069], ["O", "4i", 0.2349, 0, 0.1384], ["O", "4i", 0.2383, 0, 0.4507], ["O", "8j", 0.0578, 0.268, 0.6831]], "relaxed_in": "r²SCAN", "starting_structure": "a calculated one from the Alexandria database"}, "values": {"gap_slope_with_pressure_meV_per_GPa": null, "gap_slope_with_log_volume_eV": null, "least_direct_gap_slope_with_log_volume_eV": null, "hydrostatic_bulk_modulus_GPa": 31.1}, "ground_state": {"method": "r²SCAN", "program": "dft", "energy_above_hull_meV_per_atom": 67, "band_gap_eV": 1.36, "band_gap_with_spin_orbit_eV": 1.21, "magnetic_order": "none"}, "notes_on_the_results": {"notes": ["With 2% less and more volume (steps of 0.02 in ln V), and the shape and atoms relaxed, the pressure changes by +0.66 and −0.58 GPa, which is a bulk modulus of 31.1 GPa. Each 1% of volume changes a by 0.33%, b by 0.06% and c by 0.70%, and the angles too.", "The r²SCAN gap changes by −59 meV when squeezed and by +31 meV when stretched. Those make no single slope. The squeezed side alone gives a dE/d ln V of 2.94 eV and the stretched side 1.54, and neither counts as a result.", "The least direct gap changes by −31 meV when squeezed and by +22 meV when stretched. Those make no single slope. The squeezed side alone gives a dE/d ln V of 1.56 eV and the stretched side 1.12, and neither counts as a result.", "A small strain leads to a lower energy, so the structure may be unstable, and these results are for it with its symmetry kept."]}, "run_times": {"this_property": ["r²SCAN relaxation in a fixed cell, 9 runs (12 atoms, 256 k-points): from 13 s (1 step) to 21 s (6 steps) on 16 vCPUs (AMD EPYC), summing to 2.5 min.", "r²SCAN single point with band energies, 3 runs (12 atoms, 64 k-points): from 12 s (bands at 56 k-points) to 13 s (bands at 55 k-points) on 4 vCPUs (AMD EPYC), summing to 37 s.", "Together these used 43 vCPU-minutes."]}}